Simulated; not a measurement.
{"formula": "Sr2AsI", "space_group": "R-3m", "property": "Bader charges", "method": {"name": "r²SCAN+rVV10, with Bader's analysis of the density", "program": "our DFT code", "known_error": "In our tests on over 100 crystals, our DFT code's and VASP's mean charges of an element differed by 0.01 e in the median, and by about 0.3 e at most, in perchlorates, where our DFT code's match a calculation with all the electrons."}, "notes": ["A Bader charge is not an oxidation state: in a salt it's usually smaller, and in an alloy it also counts how the atoms share the space.", "Our own script averages the atoms' charges, and gives any maximum of the density on a bond between two like atoms of a non-metal or metalloid to those atoms.", "The values leave out spin–orbit coupling.", "The remaining notes are on the crystal's structure and ground state.", "The gap in r²SCAN+rVV10 is typically 20 to 30% too narrow, by our tests."], "structure": {"cell": {"a": 4.588, "c": 23.304}, "sites": [["Sr", "6c", 0, 0, 0.2667], ["As", "3a", 0, 0, 0], ["I", "3b", 0, 0, 0.5]], "relaxed_in": "r²SCAN+rVV10", "starting_structure": "a calculated one, made by putting other elements into a structure from the Materials Project or the Crystallography Open Database and relaxing it with the learned potential PET-OMat"}, "values": {"mean_charges_e": {"Sr": 1.44, "As": -2.03, "I": -0.86}, "mean_basin_volumes_Å3": {"Sr": 21.1, "As": 46.6, "I": 52.9}}, "ground_state": {"method": "r²SCAN+rVV10", "program": "our DFT code", "energy_above_hull_meV_per_atom": 0, "magnetic_order": "none"}, "run_times": {"this_property": ["Our DFT code, r²SCAN+rVV10 single point with Bader charges (4 atoms, 256 k-points): 14 s on 4 vCPUs (Intel Xeon)."]}}